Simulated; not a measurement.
{"formula": "V5CrRu2", "space_group": "I4/mmm", "property": "magnetic ordering temperature, exchange couplings and magnons", "method": {"name": "r²SCAN linear response, with a classical Monte Carlo", "program": "The DFT code and UppASD 6.0.2"}, "notes": ["The spins are turned slightly, with all the electrons free to relax, and the energy is mapped on E = −Σ J e·e over pairs of unit vectors, so a positive J favours parallel spins.", "The Curie–Weiss temperature is much rougher than an ordering temperature, and can have the wrong sign where couplings compete.", "A coupling's neighbours are the number of such pairs that an atom of its first site has, on average.", "An element's sites are numbered as they come in the structure.", "The remaining notes are on the crystal's structure and ground state.", "r²SCAN puts the magnetic metals Cr, Fe and Co too low in energy beside many of their compounds, so one that has been made can seem unstable, most of all where that element is among its competing phases.", "r²SCAN can give a metal moments that are too large, or that the real one lacks, and can choose the wrong order."], "caution": "Some of these results are doubtful; see the notes after them.", "values": {"curie_temperature_K": 336, "mean_field_temperature_K": 465, "curie_weiss_temperature_K": -244, "model_keeps_the_order": true, "magnon_bandwidth_meV": 536, "mean_spins_with_what_they_induce_μB": {"V1": 0.7, "V2": 0.23, "Cr": 0.9}, "chief_couplings": [{"pair": "V1–V2", "distance_Å": 2.54, "neighbours": 8, "spins": "opposed", "J_meV": -14.3}, {"pair": "V2–Cr", "distance_Å": 2.54, "neighbours": 2, "spins": "opposed", "J_meV": -23.1}, {"pair": "V2–V2", "distance_Å": 2.89, "neighbours": 1, "spins": "parallel", "J_meV": -5.3}, {"pair": "V2–V2", "distance_Å": 2.96, "neighbours": 4, "spins": "parallel", "J_meV": -3.6}, {"pair": "V2–V2", "distance_Å": 3.06, "neighbours": 1, "spins": "parallel", "J_meV": 0.7}, {"pair": "V1–Cr", "distance_Å": 2.96, "neighbours": 4, "spins": "parallel", "J_meV": 2.5}, {"pair": "Cr–Cr", "distance_Å": 4.18, "neighbours": 4, "spins": "parallel", "J_meV": -6.8}, {"pair": "Cr–Cr", "distance_Å": 5.91, "neighbours": 4, "spins": "parallel", "J_meV": 3.9}]}, "structure": {"cell": {"a": 4.181, "c": 11.905}, "sites": [["V", "2a", 0, 0, 0], ["V", "8g", 0, 0.5, 0.1215], ["Cr", "2b", 0, 0, 0.5], ["Ru", "4e", 0, 0, 0.2505]], "relaxed_in": "r²SCAN", "starting_structure": "a calculated one from the Alexandria database"}, "ground_state": {"method": "r²SCAN", "program": "dft", "energy_above_hull_meV_per_atom": 22, "magnetic_order": "ferrimagnetic"}, "notes_on_the_results": {"notes": ["In this calculation it is a metal. The moment on Ru (0.17 μB) counts as induced, and not as a spin. Induced moments are by Hirshfeld's partitioning.", "All of one atom's couplings add up to: V1 +167, V2 +46.2, Cr +227 meV. In such a sum each counts as positive where it favours this order. The model fades them out between 12 and 24 Å, and each sum is of the faded ones, though the chief couplings are given whole. Couplings that aren't listed change these sums markedly. In the model, parallel spins lie 109 meV per spin above this order, with the structure held.", "In the model this order is stable against every small turn, so no spiral, canting or other order lies lower.", "Moments this small change their size as they turn, which the model leaves out, so the temperatures may be wrong by a factor of two or more. Couplings that oppose this order cancel 31% of those that favour it. The Monte Carlo's figure is sensitive to errors in that share. In a ferrimagnet the Curie–Weiss temperature describes only the susceptibility far above the transition, and says little about the transition itself.", "The magnons are from linear spin-wave theory without anisotropy, and the stiffness D of ħω = Dq² is 2070 meV Å². That is an exchange stiffness A of 5.3 pJ/m. But the long waves depend too much on distant couplings for that to be given as a value. The higher magnons would be broadened by the electrons' spin flips. The model holds these small moments at a fixed size, so its magnons may be far off.", "The response is on a k-mesh of 864 points, with a smearing of 0.1 eV.", "A metal's distant couplings converge slowly. In our test on 142 metals of up to 16 atoms, by the force theorem, a k-mesh 1.5 times as fine, with the couplings faded out by 36 Å, changed the mean-field temperature by a median 1%. It changed those stiffnesses and magnon speeds that we would give as values by a median 3%, and one in ten by over 14%, and it reversed the order's stability against small turns in 9 of the metals."]}, "run_times": {"this_property": ["r²SCAN single point (8 atoms, 147 k-points, spin-polarised, light settings): 8 s on 4 vCPUs (AMD EPYC).", "r²SCAN single point with exchange couplings (8 atoms, 864 k-points, spin-polarised): 15 min on 8 vCPUs (Intel Xeon).", "UppASD, classical Heisenberg Monte Carlo temperature scan with the model's ground state and spin waves (6 spins and 10,044 couplings per cell, supercells of some thousands of spins): 10 min on 4 vCPUs (AMD EPYC).", "Together these used 2.7 vCPU-hours."]}}